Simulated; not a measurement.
{"guest": "Cu", "face": "Ru(0001)", "about": "Cu in place of Ru, from the face inwards. That bears on whether it gathers at the face of a growing film of Ru, or is buried in it. The face was cut from the crystal with a = 2.71, c = 4.28 Å.", "method": "Plane-wave PAW DFT in VASP 6.6.1, with its usual datasets at 450 eV. rev-vdW-DF2 made the structures, from the proposals of the learned potential PET-MAD. RPBE, BEEF-vdW and r²SCAN+rVV10 are single points on those, with all lengths scaled to each one's own lattice. The face is an ideal one, in a small cell with no other defect, and energies are electronic unless they say otherwise. The slab is Ru54, 10.6 Å thick with its lowest 18 atoms held, in a cell of 0.57 nm² by 24.2 Å. Its k-mesh is 3×3 for structures and 4×4 shifted for energies, which are extrapolated from a Gaussian smearing of 0.2 eV, and have a dipole correction. The slab's runs have no spin, and each state was tested for a magnet from one start in rev-vdW-DF2. Against rev-vdW-DF2's, lengths are +0.9% in RPBE, +0.8% in BEEF-vdW, -0.3% in r²SCAN+rVV10. The guest is counted from solid Cu, and the atom that it replaces from solid Ru.", "search": "One Ru atom was replaced in each of 3 of its planes. At each site, PET-MAD relaxed 32 starts up to 1.5 Å off the site, and DFT the lowest one or two that stayed within 2.4 Å of it and left the other atoms on theirs. Any structure in which whole planes of the film had slid was set aside, even if lower, since these values are for the unfaulted film. The guest may be lower between the atoms, on top of the face, or where a neighbour has filled the site, none of which is sought here, and nor is any barrier.", "known_errors": ["Our check against measurements, mostly quoted ones, had only lone atoms in pure metals, with no halogen and only two on a lattice site. It added the interstitials' zero-point energies. For the deepest H's energy against the enthalpy of solution in the bulk, in 14 cases (H), rev-vdW-DF2 was off by a mean 0.11 eV (24% of their mean size), and by 21% in the changes between them, which met our mark. The first figure is 42% in RPBE, 52% in BEEF-vdW and 23% in r²SCAN+rVV10. For the face's state against the deepest, beside the enthalpy of segregation, in 15 cases (C, S, Si and H), rev-vdW-DF2 was off by a mean 0.29 eV (23% of their mean size), and by 56% in the changes between them, which missed our mark. The first figure is 25% in RPBE, 25% in BEEF-vdW and 30% in r²SCAN+rVV10. Those on a lattice site were off by 0.70 eV (50%) and 0.75 eV (79%), against measurements that we had marked beforehand as weak.", "In random samples, the differences between a case's states and tops moved by a mean 0.01 eV (1% of their mean size) and at most 0.10 eV, in 174 cases, with two more k-points each way in rev-vdW-DF2. Lone atoms' formation energies then moved by a mean 0.01 eV (1% of their mean size) and at most 0.14 eV, in 171 cases. The Bader charges' grid wasn't tested.", "Our DFT code, a second code with its own datasets, differed on the energies between states and tops by a mean 0.02 eV (1% of their mean size) and at most 0.14 eV, in 122 cases, and in r²SCAN+rVV10 by a mean 0.02 eV (1% of their mean size) and at most 0.15 eV, in 122 cases. It didn't repeat the formation energies.", "On lattice sites, a larger slab moved those differences in rev-vdW-DF2 by a mean 0.11 eV (13% of their mean size) and at most 0.53 eV, in 18 cases, and the formation energies by a mean 0.09 eV (5% of their mean size) and at most 0.59 eV, in 20 cases.", "Between the atoms, a larger slab moved those differences in rev-vdW-DF2 by a mean 0.08 eV (4% of their mean size) and at most 0.37 eV, in 9 cases, and the formation energies by a mean 0.05 eV (4% of their mean size) and at most 0.20 eV, in 9 cases.", "With three times the starts, on the same potential, 1 of 119 states and 1 of 15 tops were new or over 0.05 eV lower."], "sites": [{"site_under_the_outermost_atoms_Å": 0.0, "the_guest_lies": "in the site", "formation_energy_eV": {"rev-vdW-DF2": 0.01, "RPBE": 0.0, "BEEF-vdW": -0.02, "r²SCAN+rVV10": 0.04, "range": "0.06 eV, of values near zero", "signs": "too near zero to tell"}, "energy_over_that_at_4.2_Å_eV": {"rev-vdW-DF2": -0.82, "RPBE": -0.77, "BEEF-vdW": -0.82, "r²SCAN+rVV10": -0.79, "range": "0.05 eV, 6% of their mean size", "signs": "agree"}, "in_rev-vdW-DF2": {"move_off_the_site_Å": 0.12, "height_over_the_clean_face's_outermost_atoms_Å": 0.12, "nearest_neighbours_Å": {"Ru": [2.68, 2.68, 2.68, 2.75, 2.75, 2.75, 2.75, 2.75, 2.75]}, "bader_charge_e": 0.01, "largest_move_of_a_film_atom_Å": 0.04, "it_and_its_neighbours_Å": "Cu 0.00 0.00 0.12; Ru 1.34 0.77 -2.07; Ru -1.34 0.77 -2.07; Ru 0.00 -1.54 -2.07; Ru -1.38 2.37 0.00; Ru 2.74 0.01 -0.01; Ru -2.74 0.01 0.00; Ru -1.37 -2.38 -0.01; Ru 1.37 -2.38 -0.01; Ru 1.38 2.37 -0.01"}}, {"site_under_the_outermost_atoms_Å": 2.1, "the_guest_lies": "in the site", "formation_energy_eV": {"rev-vdW-DF2": 0.94, "RPBE": 0.9, "BEEF-vdW": 0.88, "r²SCAN+rVV10": 0.94, "range": "0.06 eV, 7% of their mean size", "signs": "agree"}, "energy_over_that_at_4.2_Å_eV": {"rev-vdW-DF2": 0.11, "RPBE": 0.12, "BEEF-vdW": 0.09, "r²SCAN+rVV10": 0.11, "range": "0.03 eV, 28% of their mean size", "signs": "agree"}, "in_rev-vdW-DF2": {"move_off_the_site_Å": 0.04, "height_over_the_clean_face's_outermost_atoms_Å": -2.09, "nearest_neighbours_Å": {"Ru": [2.61, 2.61, 2.61, 2.64, 2.64, 2.64, 2.73, 2.73, 2.73, 2.73, 2.73, 2.73]}, "bader_charge_e": 0.1, "largest_move_of_a_film_atom_Å": 0.03, "it_and_its_neighbours_Å": "Cu 0.00 0.00 -2.09; Ru 1.36 -0.79 -0.01; Ru -1.36 -0.79 -0.01; Ru 0.00 1.57 -0.01; Ru 0.00 1.56 -4.22; Ru -1.35 -0.78 -4.22; Ru 1.36 -0.78 -4.22; Ru -1.36 2.36 -2.05; Ru -2.73 0.00 -2.05; Ru -1.36 -2.36 -2.05; Ru 1.36 2.36 -2.05; Ru 1.36 -2.36 -2.06; Ru 2.73 0.00 -2.06"}}, {"site_under_the_outermost_atoms_Å": 4.2, "the_guest_lies": "in the site", "formation_energy_eV": {"rev-vdW-DF2": 0.83, "RPBE": 0.78, "BEEF-vdW": 0.8, "r²SCAN+rVV10": 0.83, "range": "0.05 eV, 6% of their mean size", "signs": "agree"}, "in_rev-vdW-DF2": {"move_off_the_site_Å": 0.03, "height_over_the_clean_face's_outermost_atoms_Å": -4.22, "nearest_neighbours_Å": {"Ru": [2.66, 2.66, 2.66, 2.67, 2.67, 2.67, 2.74, 2.74, 2.74, 2.74, 2.74, 2.74]}, "bader_charge_e": 0.05, "largest_move_of_a_film_atom_Å": 0.03, "it_and_its_neighbours_Å": "Cu 0.00 0.00 -4.22; Ru 1.35 0.78 -6.37; Ru 0.00 -1.56 -6.37; Ru -1.35 0.78 -6.37; Ru -1.34 0.77 -2.05; Ru 0.00 -1.55 -2.05; Ru 1.34 0.77 -2.05; Ru -2.74 0.00 -4.19; Ru 1.37 2.37 -4.20; Ru -1.37 -2.37 -4.19; Ru 1.37 -2.37 -4.20; Ru -1.37 2.37 -4.19; Ru 2.74 0.00 -4.19"}}], "run_times": ["rev-vdW-DF2 single points on a crystal at several volumes in VASP, 2 runs (1 to 2 atoms): 370 to 406 s each on 16 vCPUs (AMD EPYC).", "RPBE single points on a crystal at several volumes in VASP, 2 runs (1 to 2 atoms): 24 to 45 s each on 16 vCPUs (AMD EPYC).", "BEEF-vdW single points on a crystal at several volumes in VASP, 2 runs (1 to 2 atoms): 333 to 384 s each on 16 vCPUs (AMD EPYC).", "r²SCAN+rVV10 single points on a crystal at several volumes in VASP, 2 runs (1 to 2 atoms): 81 to 132 s each on 16 vCPUs (AMD EPYC).", "a search with the learned potential PET-MAD, 4 runs (54 atoms): 32 to 44 s each on 16 vCPUs (AMD EPYC, Intel Xeon).", "rev-vdW-DF2 relaxation of a slab in VASP, with the learned potential PET-MAD choosing the steps, 5 runs (54 atoms): 908 to 1,258 s each on 16 vCPUs (AMD EPYC).", "rev-vdW-DF2 single point on a slab in VASP, with Bader's charges by critic2, 4 runs (54 atoms): 615 to 1,145 s each on 16 vCPUs (AMD EPYC, Intel Xeon).", "RPBE, BEEF-vdW and r²SCAN+rVV10 single points on a slab in VASP, 4 runs (54 atoms): 3,311 to 5,460 s each on 16 vCPUs (AMD EPYC, Intel Xeon).", "rev-vdW-DF2 test for spin in VASP, 4 runs (54 atoms): 2,277 to 5,656 s each on 16 vCPUs (AMD EPYC)."]}